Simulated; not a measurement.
{"formula": "Zr2Co2Pd", "space_group": "P4/mbm", "property": "electric field gradients and quadrupole couplings", "method": {"name": "r²SCAN", "program": "our DFT code", "known_error": "In our tests on 74 crystals, none a known magnet or with a U, 83 quadrupole couplings lay typically 10% from the measured ones, but small ones can be far off, and in four salts with nearly degenerate d orbitals Fe's Mössbauer splittings were mostly 1.6 to 3 times too large."}, "notes": ["The gradients are for atoms at rest. Vzz is the tensor's principal value of largest size. A coupling is the size of eQVzz/h, for the isotope's tabulated quadrupole moment Q (Stone, IAEA, INDC(NDS)-0833, 2021).", "The gradient at Pd is what is left of large parts that cancel. In our repeats of gradients over 0.3 × 10²¹ V/m² that passed our other checks, our DFT code's and VASP's sizes differed by over a quarter at 3 of 36 sites of Pd and 12 of 55 of Pt.", "The gradients are those of the magnetic state, whose order, uneven filling of the orbitals or slight distortion can give a site a gradient or an asymmetry that the structure's symmetry forbids. Where it makes a site's atoms differ, the largest is given. An NQR line leaves out the hyperfine field of that order, which would split it.", "The remaining notes are on the crystal's structure and ground state.", "r²SCAN puts the magnetic metals Cr, Fe and Co too low in energy beside many of their compounds, so one that has been made can seem unstable, most of all where that element is among its competing phases.", "r²SCAN can give a metal moments that are too large, or that the real one lacks, and can choose the wrong order."], "caution": "Some of these results are doubtful; see the notes after them.", "values": {"sites": {"Zr": {"Vzz_1e21_V_per_m2": 4.23, "asymmetry": 0.09, "isotope": "91Zr", "quadrupole_coupling_size_MHz": 18.0, "highest_NQR_line_MHz": 5.39}, "Co": {"Vzz_1e21_V_per_m2": 4.23, "asymmetry": 0.33, "Vzz_axis": "along c", "isotope": "59Co", "quadrupole_coupling_size_MHz": 43.0, "highest_NQR_line_MHz": 9.1}, "Pd": {"Vzz_1e21_V_per_m2": 9.53, "asymmetry": 0.0, "isotope": "105Pd", "quadrupole_coupling_size_MHz": 152, "highest_NQR_line_MHz": 45.6}}}, "structure": {"cell": {"a": 6.99, "c": 3.276}, "sites": [["Zr", "4g", 0.1797, 0.6797, 0], ["Co", "4h", 0.3814, 0.8814, 0.5], ["Pd", "2b", 0, 0, 0.5]], "relaxed_in": "r²SCAN", "starting_structure": "a calculated one from the Alexandria database"}, "ground_state": {"method": "r²SCAN", "program": "our DFT code", "energy_above_hull_meV_per_atom": 85, "magnetic_order": "antiferromagnetic", "kind_of_order_is_decided_in_this_method": false}, "notes_on_the_results": {"notes": ["By Löwdin's projections, Co's d orbitals hold 7.86 electrons, and dxy + dx²−y² − (dxz + dyz)/2 − dz² is −0.04, with z along the axis of Vzz. These counts move charge from anions to cations, so they compare only between sites with like neighbours, and to about 0.03 electron. A positive imbalance makes Vzz more positive, but uneven p orbitals, which aren't counted, often outweigh it.", "At Zr and Pd, a coarser mesh of k-points may change the gradient by up to a quarter, or by 0.04 × 10²¹ V/m² where it is small.", "The remaining notes are on the crystal's structure and ground state.", "The magnetic order is undecided, since the lowest states are too close to rank with confidence."]}, "run_times": {"this_property": ["Our DFT code, r²SCAN single point with electric field gradients, 2 runs (10 atoms, spin-polarised): 90 s (1,176 k-points) and 2.6 min (2,448 k-points) on 16 vCPUs (AMD EPYC).", "Our DFT code, r²SCAN single point (10 atoms, 550 k-points, spin-polarised): 49 s on 16 vCPUs (AMD EPYC).", "Together these used 78 vCPU-minutes."]}}